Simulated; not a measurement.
{"material": "amorphous Hf₅₆Sc₄₄ oxynitride with 6% N", "family": "amorphous high-κ oxides", "design": {"base": "Hf", "second": "Sc", "second_percent": 44, "third": null, "third_percent": 0, "fourth": null, "fourth_percent": 0, "nitrogen": 6}, "nominal_atomic_percent": {"Hf": 20.53, "N": 3.8, "O": 59.54, "Sc": 16.13}, "method": "One cell of this glass, which learned potentials quenched from the melt and DFT then relaxed. One cell's values scatter about the glass's. Springs kept the hot anions from pairing. So fast a quench leaves more disorder than a real glass has, and the composition may really crystallise or unmix. VASP then calculated the cells in r²SCAN+rVV10 at one k-point, without spin. A cell counts as relaxed if no force is over 0.15 eV/Å. A learned potential proposes how the ions follow a strain or a field, and directions in which it slides are pinned. That can leave one cell's modulus a fifth too high. The moduli are Voigt's averages, an upper bound. Neighbours are counted within 1.32 times the cation's usual distance to its three nearest anions, and their means are over the cations. The mean bond length averages each kind of bond's median. The formation energy is from the elements' crystals and molecules, whose runs had their own cutoff and k-meshes, with no correction. The electrons' responses are plain r²SCAN's. The spectrum is of independent electrons on a finer mesh, with the empty bands raised by HSE06's shift. Tauc's line is fitted where α is 30,000 to 200,000 per cm, and no gap is given where it ends well below the cells' lowest transitions. The index is at 633 nm, from ε∞ in a finite field, with that spectrum's dispersion.", "check_against_measurements": {"summary": "Against measurements on dense films and bulk glasses of oxides and oxynitrides, this method's mean error, and its root-mean-square error in a change, were: density 1% low and 5% (45 cases); Young's modulus 18% low and 21% (29 cases); index 1% high and 3% (34 cases); dielectric constant κ 3% low and 37% (76 cases); Tauc gap 13% low and 23% (31 cases, and 1 with no value). Over amorphous materials of all sorts, they were 1% high and 2% for 50 bond lengths, and 1% high and 13% for 53 coordination numbers. No formation energy or thermal conductivity was compared.", "properties": {"density": {"bar": "met", "least_change_taken_as_resolved": "12%"}, "Young's modulus": {"bar": "missed, with an error in a change of 21% (23% among films), against a bar of 11% and 64% for predicting no change", "least_change_taken_as_resolved": "26%"}, "refractive index": {"bar": "missed, with an error in a change of 4.1% among films, against a bar of 3.5% and 19% for predicting no change", "least_change_taken_as_resolved": "7%"}, "dielectric constant κ": {"bar": "missed, with an error in a change of 37% (45% among films), against a bar of 15% and 90% for predicting no change", "least_change_taken_as_resolved": "57%"}, "Tauc gap": {"bar": "missed, with an error in a change of 23%, against a bar of 9% and 39% for predicting no change", "least_change_taken_as_resolved": "26%"}, "mean bond length": {"bar": "missed, with an error in a change of 2.7% among films, against a bar of 2% and 22% for predicting no change", "least_change_taken_as_resolved": "4%"}, "mean coordination number": {"bar": "missed, with an error in a change of 13% (15% among films), against a bar of 10% and 69% for predicting no change", "least_change_taken_as_resolved": "17%"}}}, "atoms_in_the_cell": {"Hf": 21, "N": 4, "O": 60, "Sc": 16}, "density_g_per_cm3": 7.505, "youngs_modulus_gpa": 169.134, "mean_coordination": 6.297, "mean_bond_length_angstrom": 2.122, "formation_energy_ev_per_atom": -3.648, "static_dielectric_constant": 20.62, "refractive_index": 2.161, "tauc_gap_ev": 4.45, "bulk_modulus_gpa": 152.041, "shear_modulus_gpa": 64.329, "electronic_dielectric_constant": 4.503, "hse06_gap_between_levels_at_gamma_ev": 4.491, "failures": [], "structure_from_the_learned_potential": {"cubic_cell_side_angstrom": 10.684, "positions_angstrom": {"Hf": [[0.437, 2.658, 3.495], [2.209, 8.464, 8.448], [5.585, 4.586, 5.332], [1.992, 0.943, 8.712], [6.801, 7.975, 5.345], [10.203, 8.433, 10.13], [4.486, 2.9, 8.095], [6.589, 6.282, 2.635], [9.948, 5.26, 1.904], [3.618, 5.495, 1.702], [1.636, 4.688, 6.69], [5.186, 2.219, 2.608], [1.429, 9.683, 5.378], [10.477, 7.02, 5.459], [2.411, 2.855, 0.759], [8.698, 0.785, 4.59], [8.383, 5.978, 7.907], [5.932, 9.659, 2.444], [4.796, 0.372, 10.328], [10.003, 10.344, 7.598], [9.953, 3.067, 9.519]], "N": [[0.637, 9.979, 9.194], [5.463, 6.599, 6.069], [6.128, 9.792, 9.37], [3.343, 10.206, 9.073]], "O": [[2.584, 6.75, 2.714], [8.497, 7.391, 6.41], [7.062, 4.742, 3.948], [1.336, 9.802, 1.476], [10.103, 5.742, 3.9], [6.562, 0.564, 1.151], [2.298, 6.214, 8.056], [3.839, 1.258, 1.353], [9.016, 1.749, 0.194], [1.325, 0.459, 6.873], [2.572, 4.818, 0.084], [3.826, 4.518, 6.615], [9.282, 3.556, 2.777], [2.625, 9.008, 3.828], [10.186, 5.297, 6.467], [9.869, 6.698, 9.084], [5.842, 2.896, 6.562], [3.057, 8.84, 6.493], [5.454, 8.025, 3.649], [8.803, 9.327, 8.813], [0.507, 8.477, 6.905], [10.393, 4.559, 0.085], [9.22, 9.743, 0.725], [7.973, 7.242, 3.762], [5.083, 4.526, 9.071], [0.56, 4.103, 8.38], [5.33, 6.14, 0.882], [4.778, 0.283, 3.533], [7.009, 1.812, 3.646], [6.372, 3.281, 1.277], [7.959, 5.504, 1.308], [4.526, 2.707, 4.486], [7.061, 8.179, 1.454], [1.438, 1.612, 2.031], [1.765, 6.415, 5.422], [9.727, 1.023, 2.78], [4.265, 7.821, 8.824], [0.918, 1.926, 10.214], [4.592, 9.356, 0.967], [8.192, 4.052, 9.064], [3.518, 2.107, 9.77], [2.472, 2.706, 7.523], [9.984, 10.317, 5.563], [1.806, 0.788, 4.331], [3.747, 3.587, 2.102], [7.624, 4.551, 6.527], [6.017, 9.646, 6.006], [7.691, 9.844, 3.655], [4.235, 0.901, 6.768], [9.664, 2.543, 5.057], [0.034, 8.491, 3.978], [1.069, 4.104, 2.218], [1.444, 7.611, 10.177], [9.3, 1.486, 8.26], [1.551, 3.451, 5.045], [6.878, 6.513, 9.144], [6.121, 1.834, 9.015], [4.709, 5.566, 3.575], [7.598, 1.03, 6.251], [10.223, 7.336, 1.426]], "Sc": [[8.843, 8.59, 2.519], [4.475, 6.086, 7.891], [2.806, 1.965, 5.634], [6.659, 4.746, 10.449], [8.032, 2.228, 1.87], [7.815, 0.06, 10.014], [4.806, 9.63, 7.607], [3.603, 7.246, 4.552], [10.673, 0.552, 0.956], [5.783, 8.022, 10.277], [5.73, 1.024, 5.414], [2.756, 0.035, 2.627], [7.524, 2.556, 7.592], [8.877, 4.385, 4.875], [1.058, 5.675, 9.638], [1.238, 8.099, 2.398]]}}, "structure_relaxed_by_dft": {"cubic_cell_side_angstrom": 10.666, "positions_angstrom": {"Hf": [[0.453, 2.67, 3.489], [2.198, 8.447, 8.444], [5.575, 4.577, 5.317], [1.976, 0.945, 8.684], [6.802, 7.984, 5.312], [10.166, 8.424, 10.116], [4.478, 2.884, 8.062], [6.579, 6.262, 2.627], [9.923, 5.258, 1.905], [3.614, 5.461, 1.726], [1.639, 4.681, 6.69], [5.171, 2.206, 2.6], [1.416, 9.662, 5.36], [10.456, 7.008, 5.454], [2.408, 2.848, 0.741], [8.688, 0.79, 4.582], [8.367, 5.97, 7.892], [5.926, 9.633, 2.43], [4.778, 0.381, 10.307], [9.97, 10.316, 7.57], [9.937, 3.064, 9.506]], "N": [[0.628, 9.957, 9.168], [5.463, 6.603, 6.046], [6.122, 9.777, 9.355], [3.333, 10.194, 9.056]], "O": [[2.596, 6.749, 2.71], [8.483, 7.395, 6.401], [7.057, 4.728, 3.935], [1.327, 9.791, 1.464], [10.092, 5.721, 3.901], [6.532, 0.584, 1.173], [2.294, 6.199, 8.044], [3.82, 1.256, 1.337], [8.997, 1.767, 0.207], [1.317, 0.454, 6.847], [2.584, 4.806, 0.086], [3.839, 4.509, 6.615], [9.273, 3.549, 2.78], [2.628, 8.997, 3.812], [10.161, 5.294, 6.474], [9.849, 6.683, 9.075], [5.847, 2.875, 6.537], [3.051, 8.818, 6.479], [5.454, 7.99, 3.628], [8.776, 9.313, 8.804], [0.5, 8.464, 6.892], [10.395, 4.54, 0.094], [9.189, 9.737, 0.729], [7.981, 7.218, 3.743], [5.09, 4.505, 9.047], [0.558, 4.088, 8.36], [5.316, 6.118, 0.883], [4.77, 0.277, 3.523], [7.0, 1.805, 3.662], [6.355, 3.288, 1.281], [7.951, 5.488, 1.292], [4.51, 2.689, 4.483], [7.056, 8.158, 1.449], [1.43, 1.618, 2.022], [1.77, 6.413, 5.415], [9.7, 1.017, 2.776], [4.255, 7.812, 8.814], [0.911, 1.92, 10.2], [4.581, 9.337, 0.961], [8.187, 4.064, 9.038], [3.511, 2.103, 9.738], [2.456, 2.715, 7.497], [9.977, 10.294, 5.535], [1.79, 0.787, 4.31], [3.726, 3.552, 2.113], [7.604, 4.549, 6.512], [5.99, 9.639, 5.984], [7.668, 9.809, 3.678], [4.221, 0.917, 6.778], [9.663, 2.533, 5.06], [0.045, 8.473, 3.971], [1.08, 4.121, 2.22], [1.433, 7.597, 10.173], [9.263, 1.467, 8.278], [1.562, 3.456, 5.029], [6.849, 6.51, 9.118], [6.128, 1.818, 9.002], [4.703, 5.532, 3.573], [7.6, 1.004, 6.256], [10.203, 7.326, 1.438]], "Sc": [[8.846, 8.587, 2.524], [4.489, 6.08, 7.885], [2.792, 1.956, 5.611], [6.645, 4.731, 10.422], [8.014, 2.233, 1.881], [7.799, 0.099, 9.965], [4.786, 9.603, 7.586], [3.589, 7.243, 4.561], [10.646, 0.559, 0.953], [5.765, 7.999, 10.277], [5.725, 1.015, 5.404], [2.748, 0.035, 2.613], [7.517, 2.56, 7.574], [8.866, 4.373, 4.871], [1.063, 5.664, 9.628], [1.252, 8.083, 2.382]]}}, "run_times": ["melt and quench on the learned potential PET-MAD-S 1.6 (with VASP's single points, to correct its pressure), 6 runs (98 to 101 atoms): 7,917 to 12,209 s each on 4 vCPUs (AMD EPYC).", "r²SCAN+rVV10 relaxation in VASP, 6 runs (98 to 101 atoms): 301 to 2,395 s each on 16 vCPUs (AMD EPYC, Intel Xeon).", "r²SCAN response to a field in VASP, 4 runs (98 to 101 atoms): 1,084 to 4,711 s each on 16 vCPUs (AMD EPYC, Intel Xeon).", "r²SCAN+rVV10 force constants in VASP, 4 runs (98 to 101 atoms): 775 to 926 s each on 16 vCPUs (AMD EPYC, Intel Xeon).", "r²SCAN+rVV10 elastic constants in VASP, 6 runs (98 to 101 atoms): 1,376 to 3,049 s each on 16 vCPUs (AMD EPYC, Intel Xeon).", "HSE06 levels in VASP, 4 runs (98 to 101 atoms): 189 to 453 s each on 16 vCPUs (AMD EPYC, Intel Xeon).", "r²SCAN optical spectrum in VASP, 4 runs (98 to 101 atoms): 625 to 1,850 s each on 16 vCPUs (AMD EPYC, Intel Xeon)."]}